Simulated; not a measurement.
{"formula": "Sr2RuO4", "space_group": "I4/mmm", "property": "band gap", "method": {"name": "HSE06, without phonons or spin–orbit coupling", "program": "dft"}, "notes": ["HSE06 exaggerates a metal's splitting of the spins, and can make a half-metal of one that really has no such gap, or no moments.", "The calculation keeps the crystal's symmetry, so it could miss a gap that needs orbitals or charges to order, or atoms to pair.", "Spin–orbit coupling, which is left out, can open a gap in a partly filled 4d or 5d shell.", "The remaining notes are on the crystal's structure and ground state.", "Without a U, r²SCAN can turn an insulating oxide or halide with moments into a metal.", "r²SCAN can give a metal moments that are too large, or that the real one lacks, and can choose the wrong order."], "caution": "Some of these results are doubtful; see the notes after them.", "structure": {"cell": {"a": 3.89, "c": 12.691}, "sites": [["Sr", "4e", 0, 0, 0.3538], ["Ru", "2a", 0, 0, 0], ["O", "4c", 0, 0.5, 0], ["O", "4e", 0, 0, 0.1618]], "relaxed_in": "r²SCAN", "starting_structure": "a measured one from the Crystallography Open Database"}, "values": {"band_gap_eV": 0.0, "gap_of_one_spin_eV": 1.49}, "ground_state": {"method": "r²SCAN", "program": "dft", "energy_above_hull_meV_per_atom": 0, "band_gap_eV": 0.0, "magnetic_order": "ferromagnetic", "kind_of_order_is_decided_in_this_method": false}, "notes_on_the_results": {"notes": ["It is a half-metal in HSE06: the majority spin has a gap of 1.49 eV, with the Fermi level about 1.0 eV above the gap's lower edge.", "HSE06's state is the lower of two that were found with the d or f orbitals filled differently, by 1 meV per atom.", "In r²SCAN it is a half-metal too.", "The remaining notes are on the crystal's structure and ground state.", "The magnetic order is undecided, since the lowest states are too close to rank with confidence.", "The Ru ions lie on a symmetry axis and, by a rough count from the net moment, may have their d level partly filled, and no run started from a Jahn–Teller distortion that alternates from ion to ion. So r²SCAN could have missed a gap that needs such a distortion, or an order of the orbitals or charges.", "The ground state leaves out spin–orbit coupling, which is strong on Ru, and can change or remove the moments, and with them the order and any gap."], "on_the_method": {"known_error": "In our tests HSE06 and r²SCAN disagreed on which magnets are half-metals, as on Co₂MnSi and Co₂FeSi, and we have no test of one spin's gap against measurement."}}, "run_times": {"this_property": ["HSE06 single point with band energies, 2 runs (7 atoms, 147 k-points, bands at 5 k-points, spin-polarised): 90 s to 20 min each on 16 vCPUs (AMD EPYC).", "PBEsol+U single point, 4 runs (7 atoms, 32 k-points, spin-polarised): 3 to 13 s each on 4 vCPUs, summing to 25 s.", "PBEsol+U search for the lowest filling of the orbitals (7 atoms, 32 k-points, spin-polarised, light settings): 22 s on 4 vCPUs (AMD EPYC).", "Together these used 5.9 vCPU-hours."]}}